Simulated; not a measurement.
{"formula": "Pt2AgZn", "space_group": "R-3m", "property": "Bader charges", "method": {"name": "r²SCAN, with Bader's analysis of the density", "program": "our DFT code", "known_error": "In our tests on over 100 crystals, our DFT code's and VASP's mean charges of an element differed by 0.01 e in the median, and by about 0.3 e at most, in perchlorates, where our DFT code's match a calculation with all the electrons."}, "notes": ["A Bader charge is not an oxidation state: in a salt it's usually smaller, and in an alloy it also counts how the atoms share the space.", "Our own script averages the atoms' charges, and gives any maximum of the density on a bond between two like atoms of a non-metal or metalloid to those atoms.", "Electrons between the atoms, as in an electride, count as an atom's unless the density has a maximum there.", "The values leave out spin–orbit coupling."], "values": {"mean_charges_e": {"Pt": -0.4, "Ag": 0.18, "Zn": 0.63}, "mean_basin_volumes_Å3": {"Pt": 17.6, "Ag": 15.3, "Zn": 10.5}}, "structure": {"cell": {"a": 2.824, "c": 26.533}, "sites": [["Pt", "6c", 0, 0, 0.2431], ["Ag", "3a", 0, 0, 0], ["Zn", "3b", 0, 0, 0.5]], "relaxed_in": "r²SCAN", "starting_structure": "a calculated one from the Alexandria database"}, "ground_state": {"method": "r²SCAN", "program": "our DFT code", "energy_above_hull_meV_per_atom": 57, "magnetic_order": "none"}, "run_times": {"this_property": ["Our DFT code, r²SCAN single point with Bader charges (4 atoms, 3,456 k-points): 22 s on 4 vCPUs (AMD EPYC)."]}}